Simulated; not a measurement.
{"formula": "MgNi5As2", "space_group": "Immm", "property": "optical response and colour of a metal", "method": {"name": "r²SCAN", "program": "dft", "known_error": "In our tests on 21 metals, its reflectance near 633 nm missed the measured one by 4 percentage points in the median, but by 19 to 28 in copper, TiN and AuAl₂, and in an earlier test by 38 in VN."}, "notes": ["The spectrum is that of independent particles, without local fields or spin–orbit coupling. The free electrons' damping isn't calculated, but taken as 0.1 eV. The transitions between bands are smeared by 0.1 eV, and their lifetimes, which would smooth peaks and dips, are left out.", "A reflectance is a flat surface's at normal incidence, and the colour is that of its mirror reflection in daylight. They and ε are means over polarisations. The film is free-standing and has that mean ε, and the sunlight is AM1.5G. The sphere is far smaller than the wavelength, and a value for a range is a mean over photon energy.", "The lowest plasmon is taken as the first energy at which ε₁ rises through zero with an ε₂ under 2, or under 5 if that zero is sharp. The strongest peak of energy loss can lie far higher. Over 8 eV ε₁ often grazes zero, so the plasmon can be many eV wide, and another zero could have counted. Its energy hasn't been tested against measurement."], "values": {"unscreened_plasma_energy_of_free_electrons_eV": 3.0, "least_unscreened_plasma_energy_over_polarisations_eV": 2.65, "polarisation_of_plasmon_and_onset": "along c", "lowest_plasmon_eV": 18.35, "interband_onset_eV": null, "reflectance_percent": {"450 nm": 49, "550 nm": 58, "633 nm": 61, "650 nm": 61}, "permittivity_at_633_nm": {"ε1": -7.3, "ε2": 20}, "interband_ε2": {"0.5 eV": 75, "0.75 eV": 52, "1 eV": 40, "1.25 eV": 30, "1.5 eV": 26, "2 eV": 18, "3 eV": 10, "5 eV": 6.2}, "plasmonic_quality_−ε1/ε2_at_633_nm": 0.37, "colour_CIELAB": {"L*": 80, "a*": 0, "b*": 8, "C*": 8}, "sunlight_absorbed_by_an_opaque_piece_percent": 40, "daylight_through_a_10_nm_film_percent": 27, "width_of_hyperbolic_range_eV": 0.0, "absorption_of_a_small_sphere_in_water_um2_per_um3": {"400 to 700 nm": 20, "700 to 1350 nm": 5.0}, "mean_interband_ε2_from_800_to_2500_nm": 42}, "structure": {"cell": {"a": 3.513, "b": 6.618, "c": 9.06}, "sites": [["Mg", "2a", 0, 0, 0], ["Ni", "2d", 0.5, 0, 0.5], ["Ni", "8l", 0, 0.1923, 0.3595], ["As", "4j", 0.5, 0, 0.2464]], "relaxed_in": "r²SCAN", "starting_structure": "a calculated one from the Alexandria database"}, "ground_state": {"method": "r²SCAN", "program": "dft", "energy_above_hull_meV_per_atom": 41, "magnetic_order": "none"}, "notes_on_the_results": {"notes": ["The free electrons' plasma energy is 3.00 eV (2.7 along a, 3.2 along b and 3.2 along c). The plasmon is given for light polarised along c, where the crystal conducts best. That polarisation's ε₁ first rises through zero at 4.57 eV, but with an ε₂ of 5.3 that is too damped to count as a plasmon. The lowest zero that is sharp, or has little loss, is the plasmon at 18.35 eV.", "For light polarised along c, the ε₂ of the transitions between bands is already over 1 at 0.3 eV, the lowest energy that is looked at, so no onset is given. A clear window, in which it stays under 1 just above the plasmon, is looked for only where the plasmon lies under 5 eV.", "At 633 nm, by axis, ε is −2.9 + 16i along a, −10 + 24i along b and −8.5 + 19i along c. Depending on the polarisation, it reflects 54% along a, 66% along b and 63% along c, a contrast of 12 points.", "The absorption of a small sphere of it in water has no strong, clear peak between 0.5 and 5 eV, but rises to 59 μm² per μm³ by 5 eV. The sphere's plasmon needs ε₁ near −3.5 and a small ε₂.", "From 6.19 eV to 8 eV, the highest that is looked at, ε₁ is negative for one polarisation and positive for another, and that is the widest of several such stretches. But to count as hyperbolic it has to be larger in size than ε₂ in both, and no such range is 0.05 eV wide. Within that stretch it comes nearest at 7.32 eV, where ε is −0.73 + 4.8i along a, −0.82 + 4.9i along b and 1.2 + 6.1i along c."]}, "run_times": {"this_property": ["r²SCAN single point with independent-particle optics (8 atoms, 576 k-points, 288-point k-mesh for the optics, 125 bands, k·p interpolation between the k-points): 2.4 min on 4 vCPUs (AMD EPYC)."]}}